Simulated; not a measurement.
{"material": "amorphous Sb₃₈Te₃₄Se₂₈", "family": "selector and phase-change alloys", "design": {"base": "Te", "second": "Se", "second_percent": 28, "third": "Sb", "third_percent": 38, "fourth": null, "fourth_percent": 0}, "nominal_atomic_percent": {"Sb": 38.0, "Se": 28.0, "Te": 34.0}, "method": "One cell of this glass, which learned potentials quenched from the melt and DFT then relaxed. One cell's values scatter about the glass's. The melts were cooled under a load, which was chosen to bring six trial glasses near their measured densities. So fast a quench leaves more disorder than a real glass has, and the composition may really crystallise or unmix. VASP then calculated the cells in r²SCAN+rVV10 at one k-point, without spin. A cell counts as relaxed if no force is over 0.15 eV/Å. A learned potential proposes how the ions follow a strain or a field, and directions in which it slides are pinned. That can leave one cell's modulus a fifth too high. The moduli are Voigt's averages, an upper bound. Neighbours are counted within 0.4 Å of the sum of their covalent radii but not across four-membered rings, and their means are over the atoms. The mean bond length averages each kind of bond's median. The formation energy is from the elements' crystals and molecules, whose runs had their own cutoff and k-meshes, with no correction. The electrons' responses are plain r²SCAN's. The spectrum is of independent electrons on a finer mesh, with the empty bands raised by HSE06's shift. Tauc's line is fitted where α is 100,000 to 400,000 per cm. The index is at 1550 nm, from that spectrum alone. The index leaves out the defects' absorption, below the Tauc gap or under 0.25 eV in r²SCAN. A nearly gapless cell's index can be a fifth from the others'.", "check_against_measurements": {"summary": "Against measurements on chalcogenide films and glasses, this method's mean error, and its root-mean-square error in a change, were: density 3% low and 4% (32 cases, and 1 with no value); Young's modulus 14% low and 20% (32 cases); index 7% high and 11% (18 cases); dielectric constant κ 4% high and 24% (8 cases, and 2 with no value); Tauc gap 22% low and 29% (27 cases). Over amorphous materials of all sorts, they were 1% high and 2% for 50 bond lengths, and 1% high and 13% for 53 coordination numbers. Between like materials the Tauc gap did no better than predicting no change. There were too few cases to judge dielectric constant κ. No formation energy or thermal conductivity was compared.", "properties": {"density": {"bar": "met", "least_change_taken_as_resolved": "10%"}, "Young's modulus": {"bar": "missed, with an error in a change of 20%, against a bar of 13% and 44% for predicting no change", "least_change_taken_as_resolved": "22%"}, "refractive index": {"bar": "missed, with an error in a change of 11%, against a bar of 3.5% and 22% for predicting no change", "least_change_taken_as_resolved": "13%"}, "mean bond length": {"bar": "missed, with an error in a change of 2.7% among films, against a bar of 2% and 22% for predicting no change", "least_change_taken_as_resolved": "4%"}, "mean coordination number": {"bar": "missed, with an error in a change of 13% (15% among films), against a bar of 10% and 69% for predicting no change", "least_change_taken_as_resolved": "17%"}}, "failed": {"Tauc gap, between like materials": "an error in a change of 29%, against a bar of 9% and 24% for predicting no change"}}, "atoms_in_the_cell": {"Sb": 38, "Se": 28, "Te": 34}, "density_g_per_cm3": 5.556, "youngs_modulus_gpa": 19.877, "mean_coordination": 2.68, "mean_bond_length_angstrom": 2.79, "formation_energy_ev_per_atom": -0.082, "refractive_index": 4.101, "tauc_gap_ev": 0.936, "bulk_modulus_gpa": 17.263, "shear_modulus_gpa": 7.598, "electronic_dielectric_constant": 14.741, "hse06_gap_between_levels_at_gamma_ev": 1.086, "failures": [], "structure_from_the_learned_potential": {"cubic_cell_side_angstrom": 14.819, "positions_angstrom": {"Sb": [[7.713, 9.05, 13.508], [0.608, 1.093, 11.113], [1.702, 2.37, 6.022], [7.009, 11.805, 1.765], [14.072, 13.42, 14.118], [7.038, 0.971, 1.453], [2.879, 10.235, 2.489], [5.951, 11.154, 9.174], [5.581, 2.699, 6.765], [9.807, 4.513, 6.046], [0.335, 0.187, 2.884], [6.081, 5.654, 14.583], [10.434, 2.086, 13.308], [1.275, 6.977, 9.75], [6.391, 8.488, 3.298], [7.568, 8.133, 7.436], [11.862, 1.071, 5.331], [2.436, 12.333, 11.391], [14.454, 6.915, 2.394], [5.894, 4.522, 10.336], [6.416, 14.177, 12.021], [10.488, 7.751, 4.141], [8.885, 1.802, 8.953], [2.59, 8.951, 6.345], [14.811, 6.238, 13.176], [2.442, 12.931, 5.351], [12.73, 10.156, 1.05], [9.205, 13.11, 12.465], [3.058, 0.098, 14.446], [3.974, 3.285, 2.041], [11.131, 8.546, 10.163], [9.632, 12.491, 8.416], [13.445, 7.777, 6.69], [11.105, 13.184, 2.606], [3.668, 14.649, 8.577], [9.964, 5.373, 12.181], [3.587, 7.255, 0.026], [10.819, 4.226, 2.473]], "Se": [[1.204, 10.342, 4.512], [6.053, 4.83, 2.199], [0.169, 14.208, 5.455], [10.054, 7.574, 6.846], [7.106, 4.576, 8.04], [9.672, 0.019, 14.603], [11.87, 0.843, 2.671], [8.0, 7.312, 0.565], [6.267, 7.055, 5.464], [12.138, 4.432, 4.827], [14.189, 13.672, 11.471], [4.251, 0.043, 6.075], [1.801, 5.173, 11.665], [3.103, 0.205, 11.72], [8.816, 9.681, 3.63], [0.173, 8.883, 0.765], [13.723, 12.24, 2.255], [12.669, 11.21, 13.512], [5.97, 13.693, 0.258], [12.692, 10.578, 10.465], [0.818, 1.238, 14.637], [0.739, 2.696, 3.612], [4.076, 2.492, 8.862], [5.047, 11.881, 11.935], [8.747, 5.333, 3.635], [5.289, 1.442, 3.321], [9.226, 4.21, 14.434], [0.861, 0.207, 8.665]], "Te": [[14.817, 4.13, 7.574], [7.496, 6.771, 11.161], [3.215, 11.547, 8.153], [1.761, 12.031, 14.177], [7.511, 10.867, 6.668], [10.814, 8.016, 12.946], [4.824, 2.49, 14.222], [1.777, 9.104, 11.682], [0.384, 9.62, 7.978], [10.654, 14.727, 10.165], [7.657, 2.492, 11.445], [4.481, 8.28, 11.343], [9.139, 1.718, 5.488], [9.187, 11.194, 14.796], [4.233, 7.077, 8.829], [8.768, 10.776, 10.524], [13.157, 6.459, 9.96], [10.977, 3.743, 8.914], [12.777, 2.675, 14.757], [3.256, 7.385, 2.831], [3.719, 4.364, 5.438], [0.977, 6.499, 5.778], [0.843, 4.908, 0.687], [11.288, 13.078, 5.442], [4.946, 9.715, 14.534], [6.633, 13.951, 9.103], [11.788, 6.619, 1.315], [12.952, 4.2, 12.402], [12.229, 11.336, 8.027], [8.077, 13.865, 3.399], [2.854, 13.618, 2.581], [5.022, 10.838, 4.294], [13.274, 1.938, 8.622], [12.781, 9.457, 4.481]]}}, "structure_relaxed_by_dft": {"cubic_cell_side_angstrom": 14.948, "positions_angstrom": {"Sb": [[7.482, 9.288, 13.645], [0.338, 1.225, 11.05], [1.81, 2.144, 6.113], [6.947, 12.039, 1.727], [13.971, 13.455, 14.456], [7.011, 1.195, 1.399], [2.727, 10.265, 2.505], [5.902, 11.301, 9.443], [5.75, 2.664, 6.958], [10.085, 4.56, 6.133], [0.46, 0.012, 2.998], [6.183, 5.653, 14.789], [10.41, 2.124, 13.319], [1.243, 6.84, 9.874], [6.404, 8.487, 3.378], [7.732, 8.407, 7.462], [12.051, 1.134, 5.138], [1.888, 12.864, 11.532], [14.822, 6.785, 2.341], [5.937, 4.724, 10.38], [6.536, 14.325, 12.149], [10.528, 8.051, 4.134], [8.903, 1.887, 9.036], [2.734, 8.935, 6.747], [0.077, 6.128, 13.293], [2.608, 12.922, 5.616], [12.893, 10.127, 1.069], [9.328, 13.253, 12.607], [3.046, 14.829, 14.838], [4.094, 3.423, 2.429], [11.203, 8.586, 10.262], [9.692, 12.669, 8.472], [13.717, 7.601, 6.601], [10.949, 13.404, 2.585], [3.804, 14.796, 8.826], [9.919, 5.477, 12.23], [3.617, 7.21, 14.94], [11.046, 4.409, 2.474]], "Se": [[1.124, 10.383, 4.666], [6.252, 4.922, 2.34], [0.408, 14.217, 5.723], [10.225, 7.976, 6.739], [7.116, 4.697, 8.057], [9.684, 0.11, 14.719], [11.913, 0.864, 2.499], [7.94, 7.527, 0.502], [6.437, 7.142, 5.6], [12.38, 4.505, 4.82], [14.244, 13.81, 11.591], [4.384, 14.807, 6.293], [1.897, 5.075, 11.756], [2.772, 0.382, 12.003], [8.767, 9.83, 3.63], [0.206, 8.81, 0.681], [13.889, 12.316, 2.103], [12.767, 11.158, 13.652], [6.064, 13.968, 0.191], [12.696, 10.682, 10.512], [0.777, 0.961, 0.344], [0.922, 2.531, 3.688], [4.126, 2.47, 8.99], [5.04, 12.215, 12.044], [9.132, 5.912, 3.503], [5.431, 1.441, 3.451], [9.38, 4.349, 14.539], [0.864, 0.128, 8.734]], "Te": [[0.026, 3.962, 7.522], [7.477, 6.895, 11.337], [3.12, 11.55, 8.317], [1.55, 12.114, 14.251], [7.414, 11.108, 6.748], [10.842, 8.119, 13.015], [4.776, 2.432, 14.647], [1.502, 9.072, 11.721], [0.293, 9.462, 8.093], [10.591, 14.924, 10.369], [7.75, 2.762, 11.482], [4.252, 8.693, 11.381], [9.316, 1.91, 5.362], [9.126, 11.286, 0.016], [4.208, 7.356, 8.887], [8.826, 10.95, 10.567], [13.242, 6.5, 9.903], [11.16, 3.668, 8.783], [12.985, 2.416, 14.362], [3.306, 7.403, 2.8], [3.869, 4.218, 5.536], [1.174, 6.339, 5.925], [1.051, 4.763, 0.6], [11.573, 13.28, 5.358], [4.737, 9.823, 14.572], [6.679, 14.109, 9.209], [12.286, 6.473, 1.051], [13.054, 4.292, 12.228], [12.302, 11.555, 8.13], [8.133, 13.984, 3.419], [2.991, 13.717, 2.709], [4.894, 10.759, 4.35], [13.437, 1.662, 8.511], [13.655, 9.39, 4.314]]}}, "run_times": ["melt and quench on a learned NEP in LAMMPS, and an anneal on PET-MAD-S 1.6, 6 runs (100 atoms): 791 to 1,085 s each on 4 vCPUs (Intel Xeon).", "r²SCAN+rVV10 relaxation in VASP, 6 runs (100 atoms): 1,064 to 2,810 s each on 16 vCPUs (AMD EPYC, Intel Xeon).", "r²SCAN response to a field in VASP, with no result, 3 runs: 163 to 7,848 s each on 16 vCPUs (AMD EPYC, Intel Xeon).", "r²SCAN+rVV10 elastic constants in VASP, 5 runs (100 atoms): 1,185 to 2,194 s each on 16 vCPUs (AMD EPYC, Intel Xeon).", "HSE06 levels in VASP, 4 runs (100 atoms): 222 to 352 s each on 16 vCPUs (AMD EPYC).", "r²SCAN optical spectrum in VASP, 4 runs (100 atoms): 694 to 1,181 s each on 16 vCPUs (AMD EPYC).", "r²SCAN response to a field in VASP (100 atoms): 2,452 s on 16 vCPUs (AMD EPYC).", "r²SCAN+rVV10 force constants in VASP (100 atoms): 863 s on 16 vCPUs (AMD EPYC).", "r²SCAN+rVV10 elastic constants in VASP, with no result: 369 s on 16 vCPUs (AMD EPYC)."]}